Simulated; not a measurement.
{"formula": "Ba6AuIn2", "space_group": "P2_1/c", "property": "relaxed structure and formation energy", "method": {"name": "r²SCAN", "program": "dft", "known_error": "On alloys and other crystals with few anions or none in our tests, it missed measured formation enthalpies by 0.05 eV per atom and volumes by 1.5% on average. Its competing phases and elements may have used any of our builds. Put on one zero, their energies agreed within 0.13 meV per atom in nine of ten, but about one magnetic run in fifty ended in another state."}, "notes": ["DFT took every step of the relaxation. No distortion of lower symmetry was looked for, except any that an order of spins or orbitals brings, so the crystal may be unstable against one.", "The values with spin–orbit coupling rest on a further run, with no atom moved and the spins started along c. All the others leave it out.", "The hull is built from a list of measured and predicted phases of these elements, in the same method. Most of those were relaxed by a learned potential and then loosely by DFT, which in a few left the potential's cell as it was.", "In our tests the cohesive energies of 22 transition metals missed by 0.4 eV per atom on average, and a compound carries its elements' errors in proportion.", "The states at the Fermi level are averaged over about 0.1 eV.", "A label such as Ba1 counts that element's sites, in the structure's order.", "The formation energy is relative to bcc Ba, fcc Au and tetragonal In.", "Our list of phases has no other structure of this formula, so none was compared.", "r²SCAN can give a metal moments that are too large, or that the real one lacks, and can choose the wrong order."], "values": {"formation_energy_eV_per_atom": -0.435, "energy_above_hull_meV_per_atom": 50, "cohesive_energy_eV_per_atom": 2.71, "band_gap_eV": 0.0, "states_at_fermi_level_per_eV_per_atom": 0.71, "unenhanced_sommerfeld_coefficient_mJ_per_K2_per_mol_of_atoms": 1.68, "density_g_per_cm3": 4.71, "volume_Å3_per_atom": 48.99, "magnetic_order": "ferromagnetic", "kind_of_order_is_decided_in_this_method": true, "net_moment_μB_per_formula_unit": 1.07, "formation_energy_with_spin_orbit_eV_per_atom": -0.435, "band_gap_with_spin_orbit_eV": 0.0, "states_at_fermi_level_with_spin_orbit_per_eV_per_atom": 0.8, "dimensions_of_bonding": 3, "is_polar": false, "nearest_neighbours_Å": {"Ba–Au": 3.23, "Ba–In": 3.56}, "neighbours": {"Ba1": "1 Au at 3.32 Å and 3 In (1 at 3.61, 1 at 3.74 and 1 at 4.08 Å)", "Ba2": "1 Au at 3.23 Å and 3 In (1 at 3.57, 1 at 3.79 and 1 at 4.20 Å)", "Ba3": "1 Au at 3.23 Å and 2 In at 3.56 and 3.63 Å", "Au": "6 Ba (4 at 3.23 and 2 at 3.32 Å) [octahedron]", "In": "8 Ba at 3.56 to 4.20 Å"}, "lowest_mixture_of_other_formulas": [{"formula": "Ba28In11", "space_group": "Imm2", "share_of_atoms": 0.765, "formation_energy_eV_per_atom": -0.395, "structure_is_by_analogy": true}, {"formula": "BaAu", "space_group": "Pnma", "share_of_atoms": 0.222, "formation_energy_eV_per_atom": -0.789, "structure_is_from": "the Materials Project"}, {"formula": "BaIn", "space_group": "Cmcm", "share_of_atoms": 0.013, "formation_energy_eV_per_atom": -0.579, "structure_is_from": "the Materials Project"}], "energy_above_that_mixture_meV_per_atom": 50, "lower_form_from_a_second_start": {"space_group": "Pnnm", "cell": {"a": 11.405, "b": 11.452, "c": 5.977}, "sites": [["Ba", "4g", 0.0311, 0.292, 0], ["Ba", "4g", 0.2934, 0.0335, 0], ["Ba", "4g", 0.3868, 0.3882, 0], ["Au", "2a", 0, 0, 0], ["In", "4g", 0.2915, 0.7115, 0]]}}, "structure": {"cell": {"a": 8.081, "b": 9.209, "c": 14.227, "beta": 123.61}, "sites": [["Ba", "4e", 0.1064, 0.1812, 0.4366], ["Ba", "4e", 0.2701, 0.6749, 0.4354], ["Ba", "4e", 0.3809, 0.033, 0.2564], ["Au", "2a", 0, 0, 0], ["In", "4e", 0.2036, 0.1096, 0.7468]], "relaxed_in": "r²SCAN", "before_relaxation": {"source": "a calculated one from the Alexandria database", "space_group": "P2_1/c", "cell": {"a": 8.062, "b": 9.272, "c": 14.21, "beta": 123.49}, "sites": [["Ba", "4e", 0.1053, 0.1809, 0.4368], ["Ba", "4e", 0.2726, 0.6758, 0.435], ["Ba", "4e", 0.3834, 0.0329, 0.2581], ["Au", "2a", 0, 0, 0], ["In", "4e", 0.2024, 0.1114, 0.7459]]}}, "notes_on_the_results": {"notes": ["Started from a learned potential's guess instead, DFT relaxes the crystal into another form, with space group P4_2/mnm and 43.37 Å³ per atom, which is 52 meV per atom lower, and which the energy above the hull doesn't count. That form is ferromagnetic, with moments of up to 0.11 μB within atomic spheres.", "That form is given in the lower symmetry that it has within 0.03 Å.", "Neighbours in that form: Ba1 has 1 Au at 3.36 Å, 3 In (1 at 3.68 and 2 at 3.72 Å) and 4 Ba (2 at 3.99, 1 at 4.20 and 1 at 4.21 Å). Ba2 has 1 Au at 3.37 Å, 3 In (1 at 3.69 and 2 at 3.74 Å) and 4 Ba (2 at 3.99, 1 at 4.20 and 1 at 4.21 Å). Ba3 has 2 Au at 3.50 Å, 7 Ba (1 at 3.64, 4 at 3.99 and 2 at 4.20 Å) and 4 In (1 at 3.84, 1 at 3.86 and 2 at 4.14 Å). Au has 8 Ba (2 at 3.36, 2 at 3.37 and 4 at 3.50 Å) [cube]. In has 10 Ba at 3.68 to 4.14 Å.", "The other values and the later notes are of the crystal, and not of that form."]}, "run_times": {"relaxation_and_ground_state": ["The learned potential PET-MAD, first guess at the structure, which DFT may not use (18 atoms): 13 s on 4 vCPUs (AMD EPYC).", "r²SCAN single point, 2 runs (18 atoms, 12 k-points, spin-polarised): 38 to 47 s each on 4 vCPUs (AMD EPYC).", "r²SCAN single point, 24 runs (light settings): from 12 s (18 atoms, 72 k-points) to 3.6 min (36 atoms, 32 k-points, spin-polarised) on 16 vCPUs, summing to 41 min.", "r²SCAN relaxation, 10 runs: from 31 s (18 atoms, 24 k-points, spin-polarised, 4 steps) to 6.9 min (36 atoms, 54 k-points, spin-polarised, 4 steps) on 16 vCPUs (AMD EPYC), summing to 17 min.", "r²SCAN single point with band energies (18 atoms, 108 k-points, bands at 98 k-points, spin-polarised): 2.0 min on 16 vCPUs (AMD EPYC).", "r²SCAN single point with density of states (18 atoms, 24 k-points, 192-point k-mesh for the density of states, spin-polarised): 69 s on 16 vCPUs (AMD EPYC).", "r²SCAN+SOC single point with density of states (18 atoms, 24 k-points, 192-point k-mesh for the density of states): 3.1 min on 16 vCPUs (AMD EPYC).", "Together these used 17 vCPU-hours."]}}